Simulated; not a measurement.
{"formula": "Hf4SnSi", "space_group": "P4/mcc", "property": "Mössbauer parameters", "of": {"nucleus": "119Sn"}, "method": {"name": "r²SCAN", "program": "dft", "known_error": "In our tests its isomer shifts missed 27 measured ones by 0.12 mm/s on average, and its splittings were typically a quarter off, and too large for tin(II)."}, "notes": ["The parameters are for atoms at rest. Velocities are for the γ ray of 23.87 keV. The splitting has the sign of eQVzz, for the excited level's tabulated quadrupole moment Q of −132 mb (Stone, IAEA, INDC(NDS)-0833, 2021).", "The isomer shift is against CaSnO₃ or SnO₂, from the density at the nucleus by a straight line that is fitted to the measured shifts of 27 sites. How well it ranks similar crystals hasn't been tested.", "Spin–orbit coupling is left out, which can move the gradients at and beside Hf and Sn. In our tests it moved some heavy elements' by next to nothing, and Bi's in Bi₂Se₃ by over half."], "structure": {"cell": {"a": 6.71, "c": 5.411}, "sites": [["Hf", "8m", 0.1665, 0.3589, 0], ["Sn", "2a", 0, 0, 0.25], ["Si", "2c", 0.5, 0.5, 0.25]], "relaxed_in": "r²SCAN", "starting_structure": "a calculated one from the Alexandria database"}, "values": {"sites": {"Sn": {"isomer_shift_mm_per_s": 1.68, "quadrupole_splitting_mm_per_s": -1.32, "Vzz_1e21_V_per_m2": 15.9, "asymmetry": 0, "Vzz_axis": "along c (towards a neighbouring Sn)"}}}, "ground_state": {"method": "r²SCAN", "program": "dft", "energy_above_hull_meV_per_atom": 61, "magnetic_order": "none"}, "notes_on_the_results": {"notes": ["By Löwdin's projections, Sn's valence shell holds 1.21 s and 3.11 p electrons, of which the p orbital along the axis of Vzz holds 0.84 electrons, and the two across it 1.13 each on average. These counts move charge from anions to cations, so they compare only between sites with like neighbours, and to about 0.03 electron. In our tests such counts followed large changes of a gradient, but not always those of about 10%. In a few test crystals an s electron was worth about +3.6 mm/s of shift, and a p electron −0.4."]}, "run_times": {"this_property": ["r²SCAN single point with electric field gradients (12 atoms, 768 k-points): 9 s on 16 vCPUs (AMD EPYC).", "r²SCAN single point with electric field gradients (12 atoms, 360 k-points): 44 s on 4 vCPUs (Intel Xeon).", "r²SCAN single point (12 atoms, 360 k-points): 74 s on 4 vCPUs (Intel Xeon).", "Together these used 10 vCPU-minutes."]}}